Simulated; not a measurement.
{"formula": "BaCu2GeS4", "space_group": "P3_121", "property": "the band gap in LAK, TASK, mTASK or HLE17, semilocal stand-ins for a hybrid", "method": {"name": "a meta-GGA made for gaps, starting from the crystal as relaxed in r²SCAN", "program": "VASP 6.6.1", "settings": {"functional": "HLE17"}, "run_in": "HLE17", "in_general": "Each meta-GGA is self-consistent on the ground state's structure and magnetic order, without spin–orbit coupling. Against measured gaps, our mean signed errors for s–p semiconductors and for insulators over 4.5 eV were: TASK +0.1 and −0.5 eV, mTASK +0.4 and +0.5, LAK −0.2 and −2.4, HLE17 −0.3 and −1.7, and r²SCAN −0.6 and −2.5. All were low for oxides with empty d shells, and TASK averaged −0.7 in oxides and fluorides. VASP gives the levels, and our own scripts find the band edges. Any check in GPAW calls Libxc through a wrapper of our own for LAK and HLE17, and makes some of its PAW files afresh.", "caveats": ["HLE17's authors scaled its exchange and correlation empirically, partly to match semiconductors' measured band gaps, and this crystal may have been among those used."]}, "structure": {"cell": {"a": 6.229, "c": 15.446}, "sites": [["Ba", "3a", 0.4318, 0, "1/3"], ["Cu", "6c", 0.0684, 0.4218, 0.4221], ["Ge", "3b", 0.2886, 0, "5/6"], ["S", "6c", 0.0461, 0.5306, 0.0528], ["S", "6c", 0.0944, 0.7632, 0.498]], "relaxed_in": "r²SCAN", "starting_structure": "a measured one from the Crystallography Open Database"}, "values": {"band_gap_in_HLE17_in_eV": 1.64, "excess_of_the_least_direct_gap_over_the_band_gap_in_HLE17_in_eV": 0.02}, "notes_on_the_results": {"notes": ["Band gap in HLE17, by VASP, on the structure that r²SCAN gave: 1.64 eV, indirect, from a point near k = (0, 0, 0.19) to Γ. At their nearest, the two edges' k-points lie 0.08 Å⁻¹ apart. The least direct gap is 1.65 eV, at Γ. Here k is in the reciprocal axes of the conventional cell.", "Band gap in r²SCAN itself, by our DFT code in the ground state: 1.46 eV, direct, at Γ."], "on_the_method": {"caveats": ["It was published in P3₁, but has P3₁21 within 0.1 Å."]}}, "run_times": {"this_calculation": ["VASP, HLE17 ground state and band-edge search (24 atoms, 36 k-points): 38 min on 16 vCPUs (AMD EPYC)."]}}